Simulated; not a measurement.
{"material": "amorphous Si₅₆Y₃₁B₁₃ oxide", "family": "silicate glasses and oxynitrides", "design": {"base": "Si", "second": "Y", "second_percent": 31, "third": "B", "third_percent": 13, "fourth": null, "fourth_percent": 0, "nitrogen": 0}, "nominal_atomic_percent": {"B": 4.68, "O": 64.03, "Si": 20.14, "Y": 11.15}, "method": "The learned potential PET-MAD-S 1.6 cooled 6 melts of about 100 atoms (starting temperature 3900 to 4300 K) at 110 to 120 K/ps, with its pressure corrected to DFT's, to 45% of their starting temperature, and then to 300 K in a few ps. r²SCAN+rVV10 then relaxed each glass's atoms and volume at 0 K. Springs kept the hot anions from pairing. So fast a quench leaves more disorder than a real glass has, and the composition may really crystallise or unmix. VASP then calculated the cells in r²SCAN+rVV10 at one k-point, without spin. A cell counts as relaxed if no force is over 0.15 eV/Å. A learned potential proposes how the ions follow a strain or a field, and directions in which it slides are pinned. That can leave one cell's modulus a fifth too high. The moduli are Voigt's averages, an upper bound. Neighbours are counted within 1.32 times the cation's usual distance to its three nearest anions, and their means are over the cations. The mean bond length averages each kind of bond's median. The formation energy is from the elements' crystals and molecules, whose runs had their own cutoff and k-meshes, with no correction. The electrons' responses are plain r²SCAN's. The spectrum is of independent electrons on a finer mesh, with the empty bands raised by HSE06's shift. Tauc's line is fitted where α is 30,000 to 200,000 per cm, and no gap is given where it ends well below the cells' lowest transitions. The index is at 633 nm, from ε∞ in a finite field, with that spectrum's dispersion.", "check_against_measurements": {"summary": "Against measurements on dense films and bulk glasses of oxides and oxynitrides, this method's mean error, and its root-mean-square error in a change, were: density 1% low and 5% (45 cases); Young's modulus 18% low and 21% (29 cases); index 1% high and 3% (34 cases); dielectric constant κ 3% low and 37% (76 cases); Tauc gap 13% low and 23% (31 cases, and 1 with no value). Over amorphous materials of all sorts, they were 1% high and 2% for 50 bond lengths, and 1% high and 13% for 53 coordination numbers. No formation energy or thermal conductivity was compared.", "properties": {"density": {"bar": "met", "least_change_taken_as_resolved": "12%"}, "Young's modulus": {"bar": "missed, with an error in a change of 21% (23% among films), against a bar of 11% and 64% for predicting no change", "least_change_taken_as_resolved": "26%"}, "refractive index": {"bar": "missed, with an error in a change of 4.1% among films, against a bar of 3.5% and 19% for predicting no change", "least_change_taken_as_resolved": "7%"}, "dielectric constant κ": {"bar": "missed, with an error in a change of 37% (45% among films), against a bar of 15% and 90% for predicting no change", "least_change_taken_as_resolved": "57%"}, "Tauc gap": {"bar": "missed, with an error in a change of 23%, against a bar of 9% and 39% for predicting no change", "least_change_taken_as_resolved": "26%"}, "mean bond length": {"bar": "missed, with an error in a change of 2.7% among films, against a bar of 2% and 22% for predicting no change", "least_change_taken_as_resolved": "4%"}, "mean coordination number": {"bar": "missed, with an error in a change of 13% (15% among films), against a bar of 10% and 69% for predicting no change", "least_change_taken_as_resolved": "17%"}}}, "density_g_per_cm3": {"mean": 3.283, "standard_error": 0.043, "cells": 6}, "youngs_modulus_gpa": {"mean": 84.152, "standard_error": 2.592, "cells": 6}, "refractive_index": {"mean": 1.664, "standard_error": 0.004, "cells": 4}, "static_dielectric_constant": {"mean": 7.547, "standard_error": 0.142, "cells": 4}, "tauc_gap_ev": {"mean": 6.667, "standard_error": 0.047, "cells": 4}, "mean_coordination": {"mean": 4.659, "standard_error": 0.022, "cells": 6}, "mean_bond_length_angstrom": {"mean": 1.907, "standard_error": 0.002, "cells": 6}, "formation_energy_ev_per_atom": {"mean": -3.199, "standard_error": 0.008, "cells": 6}, "reuss_lower_bound_on_youngs_modulus_gpa": 78.166, "neighbours": {"B": {"O": {"number": 3.103, "median_distance_angstrom": 1.377}}, "O": {"B": {"number": 0.233, "median_distance_angstrom": 1.377}, "Si": {"number": 1.254, "median_distance_angstrom": 1.623}, "Y": {"number": 1.132, "median_distance_angstrom": 2.331}}, "Si": {"O": {"number": 4.0, "median_distance_angstrom": 1.623}}, "Y": {"O": {"number": 6.522, "median_distance_angstrom": 2.331}}}, "spectrum": {"note": "Near and below the gap it includes the defect states that so fast a quench leaves.", "photon_energy_ev": [5.7, 6.2, 6.7, 7.2, 7.7, 8.2, 8.7, 9.2, 9.7], "epsilon_2": [0.0, 0.002, 0.029, 0.173, 0.51, 1.051, 1.621, 2.196, 2.513]}, "notes_on_the_results": {"remarks": ["HSE06's highest filled and lowest empty levels at Γ, which may be a defect's, lie 6.06, 5.94, 5.96, 6.06 eV apart in the cells. It puts the six levels on each side of the gap 1.21 eV further apart, on average, than r²SCAN does.", "Tauc's line is fitted to the cells' mean r²SCAN spectrum of independent electrons, raised by that much, where α is 30,000 to 200,000 cm⁻¹. α first reaches 10,000 cm⁻¹ at 6.85 eV and 100,000 cm⁻¹ at 7.75 eV.", "The cells' own indices are 1.665, 1.671, 1.667, 1.653, and those cells' mean density is 3.329 g/cm³."]}, "run_times": ["melt and quench on the learned potential PET-MAD-S 1.6 (with VASP's single points, to correct its pressure), 6 runs (100 to 103 atoms): 4,275 to 7,660 s each on 4 vCPUs (AMD EPYC).", "r²SCAN+rVV10 relaxation in VASP, 6 runs (100 to 103 atoms): 243 to 748 s each on 16 vCPUs (AMD EPYC, Intel Xeon).", "r²SCAN response to a field in VASP, 4 runs (100 to 103 atoms): 1,514 to 2,428 s each on 16 vCPUs (AMD EPYC).", "r²SCAN+rVV10 force constants in VASP, 4 runs (100 to 103 atoms): 514 to 648 s each on 16 vCPUs (AMD EPYC).", "r²SCAN+rVV10 elastic constants in VASP, 6 runs (100 to 103 atoms): 667 to 1,848 s each on 16 vCPUs (AMD EPYC, Intel Xeon).", "HSE06 levels in VASP, 4 runs (100 to 103 atoms): 134 to 267 s each on 16 vCPUs (AMD EPYC, Intel Xeon).", "r²SCAN optical spectrum in VASP, 4 runs (100 to 103 atoms): 650 to 1,662 s each on 16 vCPUs (AMD EPYC, Intel Xeon)."]}